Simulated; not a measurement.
{"formula": "TiN", "space_group": "Fm-3m", "property": "the optical frequencies, with the atoms that move in each", "method": {"name": "lattice dynamics at Γ, starting from the crystal as relaxed in AM05", "program": "VASP 6.6.1", "run_in": "AM05", "as_run": ["VASP calculated the vibrations at Γ from displacements in AM05, for the relaxed crystal."], "in_general": "The harmonic frequencies at the zone centre of the primitive cell are calculated in the ground state's own method and magnetic order, for a metal or an insulator. They leave out the longitudinal shift, anharmonicity and the rest of the zone, so they can't show that a crystal is stable. Against 15 or more crystals' measurements, r²SCAN's and HSE06's highest frequency was typically 2 or 3% off, more if soft. Our DFT code gives the force constants, or VASP the forces on displaced atoms, from which our own scripts take them. The scripts impose the crystal's symmetry and the acoustic sum rule, and find the modes."}, "notes": ["VASP calculated the vibrations at Γ from displacements in AM05, for the relaxed crystal."], "structure": {"cell": {"a": 4.199}, "sites": [["Ti", "4a", 0, 0, 0], ["N", "4b", 0.5, 0.5, 0.5]], "relaxed_in": "AM05", "starting_structure": "a measured one from the Crystallography Open Database"}, "values": {"lowest_optical_vibration_at_Γ_in_cm⁻¹": 537, "highest_vibration_at_Γ_without_the_longitudinal_shift_in_cm⁻¹": 537}, "notes_on_the_results": {"notes": ["Optical vibrations at Γ in cm⁻¹: 537 (×3). Its kinetic energy is 77% N and 23% Ti.", "Each element's frequency in cm⁻¹, if one of its atoms moved in every primitive cell, all in step, with the other atoms held, as a root mean square over sites and directions: Ti 255 and N 472. That leaves out the forces between an atom and its own copies, the nearest 3.0 Å away, so an atom that moved alone could be far faster. The root mean square of all the frequencies at Γ, with the three acoustic ones as zero, is 379 cm⁻¹."]}, "run_times": {"this_calculation": ["VASP, AM05 forces in one displaced cell for Γ phonons, 2 runs (2 atoms, 22×22×22 k-mesh): 29 to 32 s each on 16 vCPUs (Intel Xeon)."]}}